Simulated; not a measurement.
{"material": "amorphous Si₇₉B₂₁ oxide", "family": "silicate glasses and oxynitrides", "design": {"base": "Si", "second": "B", "second_percent": 21, "third": null, "third_percent": 0, "fourth": null, "fourth_percent": 0, "nitrogen": 0}, "nominal_atomic_percent": {"B": 7.25, "O": 65.46, "Si": 27.29}, "method": "One cell of this glass, which learned potentials quenched from the melt and DFT then relaxed. One cell's values scatter about the glass's. Springs kept the hot anions from pairing. So fast a quench leaves more disorder than a real glass has, and the composition may really crystallise or unmix. VASP then calculated the cells in r²SCAN+rVV10 at one k-point, without spin. A cell counts as relaxed if no force is over 0.15 eV/Å. A learned potential proposes how the ions follow a strain or a field, and directions in which it slides are pinned. That can leave one cell's modulus a fifth too high. The moduli are Voigt's averages, an upper bound. Neighbours are counted within 1.32 times the cation's usual distance to its three nearest anions, and their means are over the cations. The mean bond length averages each kind of bond's median. The formation energy is from the elements' crystals and molecules, whose runs had their own cutoff and k-meshes, with no correction. The electrons' responses are plain r²SCAN's. The spectrum is of independent electrons on a finer mesh, with the empty bands raised by HSE06's shift. Tauc's line is fitted where α is 30,000 to 200,000 per cm, and no gap is given where it ends well below the cells' lowest transitions. The index is at 633 nm, from ε∞ in a finite field, with that spectrum's dispersion.", "check_against_measurements": {"summary": "Against measurements on dense films and bulk glasses of oxides and oxynitrides, this method's mean error, and its root-mean-square error in a change, were: density 1% low and 5% (45 cases); Young's modulus 18% low and 21% (29 cases); index 1% high and 3% (34 cases); dielectric constant κ 3% low and 37% (76 cases); Tauc gap 13% low and 23% (31 cases, and 1 with no value). Over amorphous materials of all sorts, they were 1% high and 2% for 50 bond lengths, and 1% high and 13% for 53 coordination numbers. No formation energy or thermal conductivity was compared.", "properties": {"density": {"bar": "met", "least_change_taken_as_resolved": "12%"}, "Young's modulus": {"bar": "missed, with an error in a change of 21% (23% among films), against a bar of 11% and 64% for predicting no change", "least_change_taken_as_resolved": "26%"}, "refractive index": {"bar": "missed, with an error in a change of 4.1% among films, against a bar of 3.5% and 19% for predicting no change", "least_change_taken_as_resolved": "7%"}, "dielectric constant κ": {"bar": "missed, with an error in a change of 37% (45% among films), against a bar of 15% and 90% for predicting no change", "least_change_taken_as_resolved": "57%"}, "Tauc gap": {"bar": "missed, with an error in a change of 23%, against a bar of 9% and 39% for predicting no change", "least_change_taken_as_resolved": "26%"}, "mean bond length": {"bar": "missed, with an error in a change of 2.7% among films, against a bar of 2% and 22% for predicting no change", "least_change_taken_as_resolved": "4%"}, "mean coordination number": {"bar": "missed, with an error in a change of 13% (15% among films), against a bar of 10% and 69% for predicting no change", "least_change_taken_as_resolved": "17%"}}}, "caution": "Some of these results are doubtful; see the notes after them.", "atoms_in_the_cell": {"B": 8, "O": 68, "Si": 28}, "density_g_per_cm3": 2.296, "youngs_modulus_gpa": 61.736, "mean_coordination": 3.778, "mean_bond_length_angstrom": 1.577, "formation_energy_ev_per_atom": -2.857, "bulk_modulus_gpa": 33.997, "shear_modulus_gpa": 25.781, "failures": [], "structure_from_the_learned_potential": {"cubic_cell_side_angstrom": 11.286, "positions_angstrom": {"B": [[11.019, 0.988, 3.523], [6.221, 8.678, 9.298], [0.601, 4.8, 2.573], [11.04, 9.988, 7.306], [4.108, 2.111, 4.193], [3.977, 9.632, 9.755], [9.663, 10.12, 11.214], [5.885, 0.493, 3.788]], "O": [[0.285, 9.804, 8.554], [0.949, 3.789, 1.723], [9.024, 11.074, 10.48], [6.909, 9.715, 9.776], [6.913, 7.657, 8.727], [0.46, 11.162, 3.192], [3.942, 4.039, 10.435], [9.971, 10.813, 7.164], [9.368, 2.814, 9.06], [8.112, 0.611, 5.614], [1.542, 5.82, 2.595], [3.332, 5.666, 5.662], [10.784, 10.515, 0.63], [9.429, 7.415, 2.238], [9.234, 8.254, 4.751], [2.115, 0.402, 7.725], [0.202, 2.3, 7.675], [10.764, 1.866, 2.518], [8.449, 3.574, 0.168], [1.776, 1.324, 1.248], [5.629, 5.772, 9.803], [7.098, 7.173, 5.73], [5.393, 1.64, 4.303], [4.84, 8.634, 9.404], [3.846, 5.988, 0.735], [10.456, 4.76, 7.36], [1.118, 0.676, 9.82], [4.398, 0.907, 1.26], [3.211, 7.789, 2.367], [0.092, 6.727, 8.739], [7.27, 8.801, 3.023], [3.8, 3.286, 4.793], [7.021, 0.355, 2.993], [2.664, 9.529, 9.405], [8.54, 5.151, 5.038], [0.395, 6.785, 6.052], [2.886, 5.377, 8.238], [4.084, 5.362, 3.195], [2.839, 10.347, 2.415], [6.558, 0.764, 10.767], [2.264, 2.952, 8.976], [8.31, 6.261, 0.233], [4.326, 10.751, 10.427], [0.347, 9.384, 6.246], [5.906, 10.053, 1.161], [3.135, 1.477, 3.481], [9.167, 8.834, 0.01], [10.691, 4.769, 3.323], [9.58, 9.93, 2.799], [9.362, 7.271, 7.15], [6.152, 4.695, 0.766], [2.543, 7.793, 6.951], [0.752, 8.821, 2.229], [5.267, 10.523, 3.823], [1.572, 5.228, 10.397], [9.2, 2.71, 6.497], [7.824, 9.48, 6.666], [5.872, 4.906, 5.07], [10.954, 6.926, 0.09], [10.876, 2.428, 11.252], [10.348, 4.791, 10.187], [7.691, 0.357, 8.249], [8.17, 4.848, 2.448], [1.995, 8.569, 4.502], [7.049, 5.269, 7.442], [10.541, 1.144, 4.773], [8.739, 2.837, 3.971], [4.908, 6.716, 7.413]], "Si": [[1.603, 10.649, 8.947], [3.376, 6.407, 7.097], [6.413, 10.111, 2.688], [6.131, 6.283, 8.36], [9.469, 7.348, 0.612], [3.003, 0.648, 2.095], [4.909, 5.145, 11.118], [9.753, 3.349, 10.535], [8.385, 8.062, 6.118], [7.761, 4.856, 0.892], [2.665, 4.408, 9.509], [10.708, 6.36, 7.294], [4.298, 4.816, 4.694], [0.477, 2.295, 1.312], [9.117, 1.825, 5.167], [9.106, 4.403, 3.682], [5.33, 0.017, 0.27], [3.12, 6.184, 2.191], [11.063, 10.097, 2.172], [8.383, 10.975, 6.932], [2.222, 8.923, 2.933], [1.415, 1.681, 8.533], [8.864, 8.557, 3.227], [7.148, 5.552, 5.805], [7.557, 11.175, 9.801], [0.147, 5.957, 10.164], [10.142, 3.197, 7.678], [1.331, 8.134, 5.91]]}}, "structure_relaxed_by_dft": {"cubic_cell_side_angstrom": 11.236, "positions_angstrom": {"B": [[10.969, 0.978, 3.501], [6.203, 8.643, 9.284], [0.6, 4.787, 2.565], [10.963, 9.947, 7.28], [4.083, 2.1, 4.203], [3.95, 9.581, 9.739], [9.636, 10.09, 11.148], [5.878, 0.503, 3.784]], "O": [[0.238, 9.749, 8.54], [0.942, 3.779, 1.708], [8.992, 11.056, 10.43], [6.881, 9.701, 9.736], [6.906, 7.625, 8.713], [0.482, 11.109, 3.181], [3.934, 3.99, 10.391], [9.904, 10.782, 7.123], [9.281, 2.8, 9.011], [8.038, 0.598, 5.557], [1.54, 5.806, 2.59], [3.322, 5.675, 5.625], [10.767, 10.464, 0.609], [9.401, 7.381, 2.221], [9.2, 8.225, 4.736], [2.076, 0.354, 7.678], [0.178, 2.27, 7.648], [10.707, 1.845, 2.486], [8.406, 3.555, 0.187], [1.776, 1.325, 1.229], [5.616, 5.732, 9.77], [7.057, 7.132, 5.701], [5.379, 1.648, 4.296], [4.822, 8.582, 9.407], [3.813, 5.965, 0.716], [10.406, 4.729, 7.313], [1.115, 0.667, 9.792], [4.392, 0.935, 1.26], [3.24, 7.749, 2.385], [0.115, 6.692, 8.688], [7.242, 8.758, 3.003], [3.758, 3.263, 4.825], [7.009, 0.358, 2.969], [2.63, 9.465, 9.404], [8.52, 5.126, 5.032], [0.4, 6.749, 6.008], [2.885, 5.347, 8.199], [4.075, 5.296, 3.168], [2.849, 10.302, 2.38], [6.533, 0.805, 10.716], [2.271, 2.916, 8.899], [8.263, 6.24, 0.216], [4.3, 10.728, 10.369], [0.333, 9.342, 6.228], [5.882, 10.019, 1.137], [3.116, 1.467, 3.481], [9.129, 8.806, 11.227], [10.646, 4.752, 3.315], [9.552, 9.894, 2.774], [9.32, 7.241, 7.13], [6.113, 4.668, 0.788], [2.53, 7.775, 6.944], [0.772, 8.766, 2.213], [5.253, 10.475, 3.813], [1.561, 5.165, 10.353], [9.127, 2.686, 6.455], [7.764, 9.433, 6.643], [5.848, 4.857, 5.063], [10.916, 6.895, 0.087], [10.828, 2.419, 11.175], [10.28, 4.776, 10.124], [7.633, 0.385, 8.196], [8.129, 4.868, 2.449], [2.008, 8.559, 4.494], [7.045, 5.233, 7.428], [10.476, 1.137, 4.747], [8.677, 2.826, 3.926], [4.905, 6.694, 7.389]], "Si": [[1.57, 10.575, 8.925], [3.372, 6.394, 7.072], [6.387, 10.069, 2.667], [6.125, 6.251, 8.337], [9.427, 7.323, 0.595], [2.996, 0.658, 2.084], [4.884, 5.11, 11.075], [9.69, 3.334, 10.478], [8.341, 8.025, 6.096], [7.719, 4.844, 0.897], [2.661, 4.365, 9.458], [10.664, 6.326, 7.253], [4.274, 4.783, 4.683], [0.472, 2.288, 1.288], [9.044, 1.81, 5.121], [9.067, 4.392, 3.666], [5.309, 0.046, 0.258], [3.117, 6.149, 2.185], [11.04, 10.049, 2.152], [8.318, 10.932, 6.889], [2.239, 8.886, 2.921], [1.404, 1.65, 8.483], [8.836, 8.521, 3.21], [7.123, 5.511, 5.791], [7.527, 11.161, 9.75], [0.153, 5.923, 10.113], [10.072, 3.172, 7.636], [1.328, 8.105, 5.886]]}}, "notes_on_the_results": {"known_limit": "Over the 6 cells of amorphous Si₇₉B₂₁ oxide, 3 of the 44 B atoms have only two neighbours. The learned potential's fast quench often leaves such atoms, so boron's coordination here, and the properties that depend on it, needn't be a real glass's."}, "run_times": ["melt and quench on the learned potential PET-MAD-S 1.6 (with VASP's single points, to correct its pressure), 6 runs (96 to 104 atoms): 4,156 to 9,091 s each on 4 vCPUs (AMD EPYC, Intel Xeon).", "r²SCAN+rVV10 relaxation in VASP, 6 runs (96 to 104 atoms): 273 to 1,172 s each on 16 vCPUs (AMD EPYC, Intel Xeon).", "r²SCAN response to a field in VASP, 4 runs (96 to 101 atoms): 721 to 2,018 s each on 16 vCPUs (AMD EPYC, Intel Xeon).", "r²SCAN response to a field in VASP (again, by damped steps, as the Born charges had missed their sum rule), 3 runs (96 to 101 atoms): 879 to 1,903 s each on 16 vCPUs (AMD EPYC, Intel Xeon).", "r²SCAN+rVV10 force constants in VASP, 4 runs (96 to 101 atoms): 388 to 584 s each on 16 vCPUs (AMD EPYC, Intel Xeon).", "r²SCAN+rVV10 elastic constants in VASP, 6 runs (96 to 104 atoms): 499 to 1,132 s each on 16 vCPUs (AMD EPYC, Intel Xeon).", "HSE06 levels in VASP, 4 runs (96 to 101 atoms): 123 to 170 s each on 16 vCPUs (AMD EPYC, Intel Xeon).", "r²SCAN optical spectrum in VASP, 4 runs (96 to 101 atoms): 398 to 609 s each on 16 vCPUs (AMD EPYC)."]}